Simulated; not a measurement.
{"formula": "GaGeTe", "space_group": "R-3m", "property": "point defect", "of": {"defect": "Se on Te's site"}, "method": {"name": "HSE06 supercell at one k-point, with the atoms held where r²SCAN+rVV10 left them after a search in PBEsol, and corrected for its size", "program": "VASP 6.6.1, with our DFT code for the band gap and the permittivities, and pydefect 0.10.1 for the correction", "known_error": "This sort of defect wasn't checked systematically, but donors' levels deeper than 0.1 eV were 0.3 eV from measured ones on average, and anion vacancies' 0.5 eV."}, "notes": ["An electron that might trap itself beside it wasn't sought. Only the nearest neighbours are listed, so longer bonds may be left out.", "The remaining notes are on the crystal's structure and ground state.", "Without spin–orbit coupling, a narrow gap in r²SCAN+rVV10 of a compound of Sb, Te, Hg or Tl can be too wide as well as too narrow."], "caution": "Some of these results are doubtful; see the notes after them.", "values": {"host_band_gap_eV": 0.9, "stable_charges": [0], "transition_levels": []}, "structure": {"cell": {"a": 4.05, "c": 35.078}, "sites": [["Ga", "6c", 0, 0, 0.2472], ["Ge", "6c", 0, 0, 0.178], ["Te", "6c", 0, 0, 0.3835]], "relaxed_in": "r²SCAN+rVV10", "starting_structure": "a calculated one from the Materials Project"}, "ground_state": {"method": "r²SCAN+rVV10", "program": "our DFT code", "energy_above_hull_meV_per_atom": 0, "magnetic_order": "none"}, "notes_on_the_results": {"notes": ["Charges from +2 to −2 were calculated, in a supercell of 48 atoms whose images lie 10.7 Å apart. There, at one mean-value k-point, away from Γ, VASP relaxed 15 defect structures with PBEsol, and then, with r²SCAN+rVV10, the best at each charge that the defect held. A relaxation stops, often at its first step in the second functional, once it is predicted to gain under 4 meV more in the first or 8 meV in the second, and that gain is counted. One that runs out of steps may have up to 50 meV left. The size correction (after Kumagai and Oba) uses a static permittivity of 8.3 to 12.7 by axis, from our DFT code's perturbation theory with r²SCAN. That functional gives this crystal a direct gap of only 0.55 eV, so the permittivity is a rough one, from a coarse k-mesh that avoids the points of high symmetry.", "VASP then ran HSE06 on one of the defect's structures and on the perfect cell, with the atoms held. Those are the states that were stable in r²SCAN or might become so, and the hybrid hasn't tested any other charge. The valence-band top is the perfect cell's highest level, moved by r²SCAN's step from its k-point to the true top, and the gap of 0.9 eV is HSE06's by our DFT code. These values leave out spin–orbit coupling, which narrows the ground state's gap by 0.07 eV.", "The defect is neutral at every Fermi level, with no level found in the gap. No positive state was found to be stable in the gap. No negative state was found to be stable in the gap.", "Counting from the valence-band top, the study from r²SCAN+rVV10's energies, in the same gap, has no level in the gap.", "At a charge of 0, it has 3 Ga at 2.49 Å, where Te had 3 Ga at 2.66 Å."]}, "run_times": {"this_property": ["Our DFT code, r²SCAN single point, 2 runs (6 atoms): 6 s (64 k-points) and 7 s (338 k-points) on 4 vCPUs (AMD EPYC).", "Our DFT code, r²SCAN single point with band energies, 3 runs (6 atoms): from 7 s (98 k-points, bands at 4 k-points) to 13 s (169 k-points, bands at 88 k-points) on 4 vCPUs (AMD EPYC), summing to 29 s.", "Our DFT code, HSE06 single point with band energies (6 atoms, 100 k-points, bands at 2 k-points): 15 min on 16 vCPUs (AMD EPYC).", "Our DFT code, r²SCAN DFPT permittivity and Born charges with their ground state (6 atoms, 64 k-points): 5.6 min on 4 vCPUs (AMD EPYC).", "Our DFT code, r²SCAN DFPT Γ-point phonons with their ground state (6 atoms, 64 k-points): 9.0 min on 4 vCPUs (AMD EPYC).", "pydefect, finite-size charge corrections, 14 runs: 2 to 3 s each on 4 vCPUs (AMD EPYC), summing to 29 s.", "Its runs, timed or not, include those on the perfect crystal, and the semilocal search for the defect's structures."]}}